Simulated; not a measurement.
{"title": "Selective deposition: Ru(dmbd)(CO)₃ [tricarbonyl(2,3-dimethylbutadiene)ruthenium] on a layer of the inhibitor SiMe₂(NMe₂)₂ [bis(dimethylamino)dimethylsilane] on amorphous SiO₂ with 4.1 OH per nm²", "layer": {"each_molecule_binds_by": "SiMe₂(NMe₂)₂ + H* → SiC₄H₁₂N* + C₂H₇N", "molecules_in_the_full_cell": 3, "molecules_per_nm2": 2.1, "note": "The layer is taken as given here, whether or not it would form and last at a process's temperature."}, "notation": "A star marks what is bound to the surface, and an inhibitor's group is written as its formula in square brackets.", "series": [{"series": "Selective deposition: Ru(dmbd)(CO)₃ [tricarbonyl(2,3-dimethylbutadiene)ruthenium] on a layer of SiMe₂(NMe₂)₂ [bis(dimethylamino)dimethylsilane] on each surface", "what_changes": "the surface"}, {"series": "Selective deposition: each precursor on a layer of SiMe₂(NMe₂)₂ [bis(dimethylamino)dimethylsilane] on amorphous SiO₂ with 4.1 OH per nm²", "what_changes": "the precursor"}, {"series": "Selective deposition: Ru(dmbd)(CO)₃ [tricarbonyl(2,3-dimethylbutadiene)ruthenium] on a layer of each inhibitor on amorphous SiO₂ with 4.1 OH per nm²", "what_changes": "the inhibitor"}], "method": {"slab": "The slab was cut from a glass that the learned potential PET-MAD-S 1.6 quenched from the melt, and that r²SCAN+rVV10 relaxed to zero stress. Its lower part is held, and the cut bonds there are capped with H or OH. That potential chose which silanols to condense, and annealed the top, and r²SCAN+rVV10 then chose among several forms. Learned potentials proposed the layer's packing. For this record DFT relaxed all but the 34 held atoms of the slab's 152 (Si₃₂C₁₂H₄₅N₃O₆₀), in a periodic cell of 12.05 by 12.04 Å at 91° (1.45 nm²) that is 30 Å high. Those atoms and that height are the full layer's.", "dft": "Plane-wave PAW DFT, with a cutoff of 540 eV (around which the plane waves fade out), the Γ point alone, Gaussian smearing of 0.01 eV and a dipole correction. Each gas is one molecule in a box, at the same cutoff. Structures were converged on r²SCAN+rVV10's own forces, to 0.05 eV/Å, or at worst 0.1, unless a doubt says otherwise, by our optimiser, in which a learned potential only chooses the next point. Each energy is then a single point with a search for lower electronic states, magnetic ones included. The values in HSE06-D3(BJ), optB88-vdW, rev-vdW-DF2 and ωB97M-V are such single points on r²SCAN+rVV10's structures, and not those methods' own minima or saddles.", "search": "The structures were proposed by the potential PET-MAD (PET-MAD-S 1.6, learned from r²SCAN without spin), with D3(BJ) added. For binding, the whole precursor was dropped on the layer from up to 32 starts, and the lowest were briefly annealed with the layer. A reaction's own start counts as bound too, unless the potential's way in to it has a hump that would hinder it. A lower start behind such a hump is noted, or listed as a reaction if it binds by over 1.8 eV. Each search's energies count from the lowest, in DFT, of a few forms of the layer alone, among them any lower one that it had itself made. These reactions were searched, unless a note says otherwise: up to three sorts with the face itself, at the roomiest places that the layer leaves, and the likeliest of a few sorts of attack on the inhibitor. For each, the precursor was lowered into the layer from up to 32 starts, held with its bonds half made, and annealed. The lowest structures were climbed to saddles, or scanned along those bonds. Where the top was low, the precursor was also drawn back out by stages, to look for a higher point on its way in. DFT then converged the best path's top and its products, but didn't follow the path between them. A saddle has a negative curvature in DFT along the reacting bonds, and may have soft unstable motions besides. Where none was reached, the top is a structure that springs held, without the springs' energy, which can lie above or below the true saddle. Where the way in has a top too, the values are for the one whose free energy at 500 K is estimated to be higher, and each rate takes whichever is higher by its own method and temperature. A second learned potential also annealed some of the best structures, and its structure is used where DFT found that clearly lower. A lower pose or path, or another reaction altogether, may exist.", "warnings": "The optimiser's points go through the program's interface for dynamics, which can warn of a trajectory's energy whenever the search jumps to an unrelated structure. A real change of electronic state at a given structure shows against its single point, and is then listed as a doubt.", "states": "All of these are r²SCAN+rVV10's, unless a key names another method. An atom's number is its place in the cell, and a bonded neighbour is any atom within about 1.3 times the sum of the covalent radii, which at a saddle can be a mere contact. Energies count from the surface before the step, with any arriving gas far away. A slab's gap and edges are those of the whole thin slab at its k-points, surface states and underside included, so they aren't the material's own. The dipole is the whole cell's, and is positive where its positive end is on top. The room above a site is the mean distance to the inhibitors' nearest heavy atom from points 1.5, 3 and 4.5 Å above it, each counted up to 6 Å. Positions are those of the precursor and the atoms that hold it, with the vacuum along +z.", "rates": "Rates are by transition-state theory, from each named method's energies on r²SCAN+rVV10's structures, with a value for each temperature. The spread is the range of the methods' logarithms. rev-vdW-DF2 and optB88-vdW are close kin, so their agreement shows little. Gases are ideal, with their translation, rigid rotation, symmetry number and spin. Estimated vibrations come from a rule of ours, which turns a gas's rigid motions into soft vibrations and is fitted to calculated ones, so their prefactors are only typical ones. On 919 calculated states, most of them outside that fit, it misses the free energy's thermal part by 12% on average (about 13-fold in a rate at 280 °C), and by far more with bulky ligands, so it's shifted to match a like calculated state where there is one. For a bulky precursor that is bonded or reacting on an insulator's layer, that shift instead comes from fits of ours to how tightly its structure is held, made on about 4,000 calculated states. With each face left out in turn, they miss those states' thermal part by 5% on average (about threefold in a rate at 250 °C). They're less sure in the most crowded states, and at a top that is no saddle. Every site is taken to cover 0.2 nm², to match the calculated one, to ignore its neighbours and to trap each molecule that strikes it while it's empty. Desorption follows from that by detailed balance. “At once” marks a constant over kT/h, about 10¹³ s⁻¹, where this theory fails and no spread is given. A reaction's rate is how fast an unreacted site is converted for good, if that were its only reaction. A product can fall back until its by-product leaves, or until a further step uses it up, which is assumed to take a second. Only the time that a site spends unreacted is counted, so a rate can exceed that step's. The rate includes the wait for a molecule, so it can't exceed the collisions, and methods that all reach that limit may still differ on the barrier. Tunnelling, other conformers and a weakly bound molecule's free gliding are left out, so the spread isn't the whole error. These are single steps on an ideal face, and not rates of growth."}, "known_errors": ["This method's transition states missed our check against measurements: r²SCAN+rVV10 put 18 of 19, mostly of small molecules on silicon and metals, lower against the gas than experiments do, and was off by 0.38 eV on average (76% of their mean size, or 3.7 decades in a rate at 250 °C), and rev-vdW-DF2 by 0.30 eV (59%). A second check judged r²SCAN+rVV10's mean errors by pass marks that we fixed beforehand. Its measurements are mostly of small molecules, and its desorptions mostly of weakly bound ones, near 200 K. The 55 free-energy barriers to desorption from metals were 22% off, mostly too high, which passes, but is no better than guessing one value for all (rev-vdW-DF2 was 30% off, mostly too low, and misses). Without Au and Ag r²SCAN+rVV10's error is 32%, which would miss. The 31 on bare oxides and graphite were 18% off, which passes (rev-vdW-DF2 was 29% off, and misses). The 20 prefactors of desorption were 1.5 decades off, mostly too high, which only just passes, but is no better than guessing one value for all. The 16 free-energy barriers to a first reaction on metals were 26% off, mostly too low, which misses (rev-vdW-DF2 was 26% off, mostly too low, and misses). The 14 free-energy barriers to a layer's decomposition on metals were 51% off, mostly too high, which misses, and is no better than guessing one value for all (rev-vdW-DF2 was 50% off, and misses). The worst was four times too high, in a perfect layer that left its fragments no free site, and 3 more layers gave no value. The 10 chances that a precursor reacts at a collision were 4.2 decades off, too high in 8, which misses, and is no better than guessing one value for all (rev-vdW-DF2 was 4.0 decades off, too high in 8, and misses). About half of those references are our estimates from the dose that saturates a face, whereas the calculation is for its best site. The 12 chances that H₂ or CH₄ reacts at a collision with a metal were 1.6 decades off, too high in 12, which passes (rev-vdW-DF2 was 1.0 decades off, too high in 10, and passes). The 43 full layers' densities were 27% off, which misses. On metals the outcome was right for 42 of 43 molecules that react on heating, and 18 of 27 that leave whole, which misses. Another 5 of its slowest cases hadn't ended. No rate was checked for a precursor of Mo, Ru or Hf, on a native oxide, or for any precursor on a layer.", "The layer is one packing in a small periodic cell, on an ideal slab, and a missing molecule repeats in every cell. A real layer has a range of gaps, and boundaries and dirt, and can spread aside to make room. A co-reactant can also change it, as by hydrolysing a silane's remaining ligands. So these numbers don't say whether a real film grows. No barrier in a layer has been checked against a measurement.", "Forty cases on layers were searched again, from another seed and with twice the effort. In r²SCAN+rVV10, 76 bound states moved by 0.06 eV on average (5% of the binding), and three were lower by 0.2 to 0.9 eV. 126 reactions' tops moved by 0.15 eV (13% of their mean distance from the gas's level): 12 were lower by 0.2 to 1.3 eV, and 14 higher by 0.2 to 1.0. So the fastest rate at 250 °C moved over a hundredfold on 17 of 75 faces. Both searches share their potentials and their rules for sites, and can miss the same path.", "Outside the rates, energies are electronic ones, extrapolated to no smearing, with no zero-point, thermal or entropy terms and no spin–orbit coupling. They hold for this slab and coverage, and the slab's size wasn't varied for this case.", "These are calculated steps on ideal slabs, and no forecast of whether or where a film grows, even where the methods agree. A rule that we built on such steps called 22 of 50 published cases of selective deposition rightly (44%), where always saying “no selectivity” gets 25.", "The SiO₂ slab isn't in its lowest form. The values here count from the slab as it was prepared, unless they say otherwise."], "doubts": ["This is one patch of 1.5 nm² of one glass, whose sites differ from each other and from other patches'. It has strained small rings, and hollows about 5 Å deep."], "on_the_full_layer": {"the_layer_alone": {"room_above_the_roomiest_site_Å": 3.6, "gap_eV": {"r²SCAN+rVV10": 3.87, "HSE06-D3(BJ)": 4.78}, "band_edges_from_the_vacuum_eV": {"r²SCAN+rVV10": {"highest_filled": -5.0, "lowest_empty": -1.13}, "HSE06-D3(BJ)": {"highest_filled": -5.66, "lowest_empty": -0.88}}, "dipole_e_Å": 0.12}, "binding": {"value": {"quantity": "adsorption energy of the whole precursor, which is negative where it binds", "eV": {"r²SCAN+rVV10": -0.74, "HSE06-D3(BJ)": -0.77, "optB88-vdW": -1.02, "rev-vdW-DF2": -0.68, "ωB97M-V": -0.81}, "agreement": "The slab's 5 methods with dispersion agree on the sign, and span 0.34 eV, or 46% of r²SCAN+rVV10's value."}, "held_by": "no bond or hydrogen bond, going by distances", "shortest_distances_Å": {"its H to an inhibitor's H": 2.21}, "height_of_its_Ru_above_the_undisturbed_layer's_highest_heavy_atom_Å": 1.4, "bader_charge_of_the_bound_molecule_e": -0.01}, "reactions": [{"sort": "addition of the face's O–H to its dmbd ligand and its Ru", "equation": "O–H* + Ru(dmbd)(CO)₃ → O–Ru(CO)₃(dmbd·H)*", "outcome": "DFT converged a saddle, which in the learned potential leads from the whole precursor to the products. On the way in between the inhibitors, the potential found no hump that lay above both its own top of the reaction and a level 1.1 eV under the gas.", "values": [{"quantity": "energy of the saddle, from the layer and the gas apart", "eV": {"r²SCAN+rVV10": 1.95, "HSE06-D3(BJ)": 2.12, "optB88-vdW": 1.72, "rev-vdW-DF2": 2.14, "ωB97M-V": 1.91}, "agreement": "The slab's 5 methods with dispersion agree on the sign, and span 0.42 eV, or 22% of r²SCAN+rVV10's value."}, {"quantity": "barrier, from the bound precursor to the saddle", "eV": {"r²SCAN+rVV10": 2.68, "HSE06-D3(BJ)": 2.89, "optB88-vdW": 2.74, "rev-vdW-DF2": 2.82, "ωB97M-V": 2.72}, "agreement": "The slab's 5 methods with dispersion span 0.21 eV, or 8% of r²SCAN+rVV10's value."}, {"quantity": "reaction energy with all the products on the surface, from the layer and the gas apart", "eV": {"r²SCAN+rVV10": 0.5, "HSE06-D3(BJ)": 0.69, "optB88-vdW": 0.26, "rev-vdW-DF2": 0.79, "ωB97M-V": 0.33}, "agreement": "The slab's 5 methods with dispersion agree on the sign, and span 0.53 eV, or 106% of r²SCAN+rVV10's value."}], "states": [{"state": "the reaction's top", "energy_eV": 1.95, "lengths_Å": {"H97–C154": 1.45, "Ru153–O96": 2.2, "O96–H97": 1.25, "Ru153–C154": 2.29}, "height_of_its_Ru_above_the_undisturbed_layer's_highest_heavy_atom_Å": -1.0, "bonded_neighbours_Å": {"O96": "H97 1.25, Si74 1.62, Ru153 2.20", "H97": "O96 1.25, Ru153 1.93", "Ru153": "C172 1.84, C174 1.89, C170 1.99, C159 2.16, C154 2.29, H97 1.93, O96 2.20", "C154": "H160 1.09, H161 1.11, C155 1.51, Ru153 2.29"}, "bader_charges_e": {"O96": -1.45, "H97": 0.47, "Ru153": 1.07, "C154": -0.36}, "gap_eV": {"r²SCAN+rVV10": 2.91, "HSE06-D3(BJ)": 3.92}, "dipole_e_Å": 0.13}, {"state": "the products on the surface", "energy_eV": 0.5, "lengths_Å": {"H97–C154": 1.1, "Ru153–O96": 2.11, "O96–H97": 5.17, "Ru153–C154": 4.24}, "height_of_its_Ru_above_the_undisturbed_layer's_highest_heavy_atom_Å": -1.7, "bonded_neighbours_Å": {"O96": "Si74 1.58, Ru153 2.11", "H97": "C154 1.10", "Ru153": "C170 1.84, C172 1.87, C174 2.01, C159 2.16, O96 2.11, O77 2.24", "C154": "H161 1.09, H97 1.10, H160 1.10, C155 1.50"}, "bader_charges_e": {"O96": -1.47, "H97": -0.01, "Ru153": 1.16, "C154": 0.03}, "gap_eV": {"r²SCAN+rVV10": 2.24, "HSE06-D3(BJ)": 3.19}, "dipole_e_Å": -0.16}]}, {"sort": "loss of its CO to the gas", "equation": "Ru(dmbd)(CO)₃ → Ru(dmbd)(CO)₂* + CO", "outcome": "DFT converged a saddle, which in the learned potential leads from the whole precursor to the products. On the way in between the inhibitors, the potential found no hump that lay above both its own top of the reaction and a level 1.1 eV under the gas.", "values": [{"quantity": "energy of the saddle, from the layer and the gas apart", "eV": {"r²SCAN+rVV10": 1.4, "HSE06-D3(BJ)": 1.56, "optB88-vdW": 1.19, "rev-vdW-DF2": 1.65, "ωB97M-V": 1.04}, "agreement": "The slab's 5 methods with dispersion agree on the sign, and span 0.61 eV, or 44% of r²SCAN+rVV10's value."}, {"quantity": "barrier, from the bound precursor to the saddle", "eV": {"r²SCAN+rVV10": 2.14, "HSE06-D3(BJ)": 2.32, "optB88-vdW": 2.2, "rev-vdW-DF2": 2.33, "ωB97M-V": 1.85}, "agreement": "The slab's 5 methods with dispersion span 0.48 eV, or 22% of r²SCAN+rVV10's value."}, {"quantity": "reaction energy with all the products on the surface, from the layer and the gas apart", "eV": {"r²SCAN+rVV10": 1.17, "HSE06-D3(BJ)": 1.32, "optB88-vdW": 0.98, "rev-vdW-DF2": 1.43, "ωB97M-V": 0.72}, "agreement": "The slab's 5 methods with dispersion agree on the sign, and span 0.71 eV, or 61% of r²SCAN+rVV10's value."}, {"quantity": "reaction energy with its last product in the gas, from the layer and the gas apart", "eV": {"r²SCAN+rVV10": 1.34, "HSE06-D3(BJ)": 1.47, "optB88-vdW": 1.19, "rev-vdW-DF2": 1.58, "ωB97M-V": 0.88}, "agreement": "The slab's 5 methods with dispersion agree on the sign, and span 0.70 eV, or 52% of r²SCAN+rVV10's value."}], "states": [{"state": "the reaction's top", "energy_eV": 1.4, "lengths_Å": {"Ru153–O96": 2.69, "Ru153–C172": 3.08}, "height_of_its_Ru_above_the_undisturbed_layer's_highest_heavy_atom_Å": 0.0, "bonded_neighbours_Å": {"O96": "H97 0.97, Si74 1.62", "Ru153": "C174 1.87, C170 1.88, C154 2.09, C159 2.19, C155 2.26, C157 2.29", "C172": "O173 1.13"}, "bader_charges_e": {"O96": -1.45, "Ru153": 0.85, "C172": 1.16}, "gap_eV": {"r²SCAN+rVV10": 2.55, "HSE06-D3(BJ)": 3.61}, "dipole_e_Å": -0.08}, {"state": "the products on the surface", "energy_eV": 1.17, "lengths_Å": {"Ru153–O96": 2.38, "Ru153–C172": 7.7}, "height_of_its_Ru_above_the_undisturbed_layer's_highest_heavy_atom_Å": -0.3, "bonded_neighbours_Å": {"O96": "H97 0.98, Si74 1.63, Ru153 2.38", "Ru153": "C174 1.87, C170 1.88, C154 2.10, C159 2.20, C155 2.21, C157 2.23, O96 2.38", "C172": "O173 1.13"}, "bader_charges_e": {"O96": -1.46, "Ru153": 0.87, "C172": 1.2}, "gap_eV": {"r²SCAN+rVV10": 3.06, "HSE06-D3(BJ)": 4.05}, "dipole_e_Å": -0.17}, {"state": "the surface without what leaves", "energy_eV": 1.34, "lengths_Å": {"Ru153–O96": 2.39}, "height_of_its_Ru_above_the_undisturbed_layer's_highest_heavy_atom_Å": -0.3, "bonded_neighbours_Å": {"O96": "H97 0.98, Si74 1.63, Ru153 2.39", "Ru153": "C174 1.87, C170 1.88, C154 2.10, C159 2.19, C155 2.21, C157 2.23, O96 2.39"}, "bader_charges_e": {"O96": -1.45, "Ru153": 0.87}, "gap_eV": {"r²SCAN+rVV10": 3.0, "HSE06-D3(BJ)": 4.06}, "dipole_e_Å": -0.12}]}, {"sort": "an attack at a lone pair of the inhibitor's N", "equation": "[C₄H₁₂NSi]* + Ru(dmbd)(CO)₃ → [C₄H₁₂NSi]Ru(dmbd)(CO)₂* + CO", "outcome": "DFT converged a saddle. On the way in between the inhibitors, the potential found no hump that lay above both its own top of the reaction and a level 1.1 eV under the gas.", "doubts": ["Some of these results are doubtful; see the notes after them."], "values": [{"quantity": "energy of the saddle, from the layer and the gas apart", "eV": {"r²SCAN+rVV10": 1.05, "HSE06-D3(BJ)": 1.21, "optB88-vdW": 0.84, "rev-vdW-DF2": 1.11, "ωB97M-V": 1.05}, "agreement": "The slab's 5 methods with dispersion agree on the sign, and span 0.37 eV, or 35% of r²SCAN+rVV10's value."}, {"quantity": "barrier, from the bound precursor to the saddle", "eV": {"r²SCAN+rVV10": 1.78, "HSE06-D3(BJ)": 1.97, "optB88-vdW": 1.86, "rev-vdW-DF2": 1.79, "ωB97M-V": 1.86}, "agreement": "The slab's 5 methods with dispersion span 0.19 eV, or 11% of r²SCAN+rVV10's value."}, {"quantity": "reaction energy with all the products on the surface, from the layer and the gas apart", "eV": {"r²SCAN+rVV10": 0.52, "HSE06-D3(BJ)": 0.52, "optB88-vdW": 0.27, "rev-vdW-DF2": 0.58, "ωB97M-V": 0.2}, "agreement": "The slab's 5 methods with dispersion agree on the sign, and span 0.38 eV, or 73% of r²SCAN+rVV10's value."}, {"quantity": "reaction energy with its last product in the gas, from the layer and the gas apart", "eV": {"r²SCAN+rVV10": 0.69, "HSE06-D3(BJ)": 0.72, "optB88-vdW": 0.52, "rev-vdW-DF2": 0.74, "ωB97M-V": 0.38}, "agreement": "The slab's 5 methods with dispersion agree on the sign, and span 0.36 eV, or 52% of r²SCAN+rVV10's value."}], "states": [{"state": "the reaction's top", "energy_eV": 1.05, "lengths_Å": {"Ru153–N145": 2.82, "Ru153–C170": 2.52}, "height_of_its_Ru_above_the_undisturbed_layer's_highest_heavy_atom_Å": 2.4, "bonded_neighbours_Å": {"N145": "C146 1.46, C144 1.47, Si135 1.76", "Ru153": "C174 1.87, C172 1.87, C159 2.10, C154 2.23, C157 2.26, C155 2.31, C170 2.52", "C170": "O171 1.14, Ru153 2.52"}, "bader_charges_e": {"N145": -1.46, "Ru153": 0.86, "C170": 1.05}, "gap_eV": {"r²SCAN+rVV10": 2.49, "HSE06-D3(BJ)": 3.3}, "dipole_e_Å": 0.23}, {"state": "the products on the surface", "energy_eV": 0.52, "lengths_Å": {"Ru153–N145": 2.32, "Ru153–C170": 7.7}, "height_of_its_Ru_above_the_undisturbed_layer's_highest_heavy_atom_Å": 2.0, "bonded_neighbours_Å": {"N145": "C146 1.48, C144 1.48, Si135 1.79, Ru153 2.32", "Ru153": "C172 1.87, C174 1.88, C159 2.13, C154 2.21, C157 2.22, C155 2.27, N145 2.32", "C170": "O171 1.13"}, "bader_charges_e": {"N145": -1.42, "Ru153": 0.86, "C170": 1.21}, "gap_eV": {"r²SCAN+rVV10": 3.28, "HSE06-D3(BJ)": 4.24}, "dipole_e_Å": -0.2}, {"state": "the surface without what leaves", "energy_eV": 0.69, "lengths_Å": {"Ru153–N145": 2.32}, "height_of_its_Ru_above_the_undisturbed_layer's_highest_heavy_atom_Å": 2.0, "bonded_neighbours_Å": {"N145": "C146 1.48, C144 1.48, Si135 1.79, Ru153 2.32", "Ru153": "C172 1.87, C174 1.88, C159 2.13, C154 2.21, C157 2.22, C155 2.27, N145 2.32"}, "bader_charges_e": {"N145": -1.42, "Ru153": 0.86}, "gap_eV": {"r²SCAN+rVV10": 3.49, "HSE06-D3(BJ)": 4.24}, "dipole_e_Å": -0.19}], "positions_Å": {"the reaction's top": "Si135 12.41 5.12 17.33; C144 10.52 6.62 18.48; N145 11.20 5.32 18.59; C146 10.18 4.27 18.61; Ru153 12.43 5.43 21.12; C154 10.40 5.66 22.01; C155 10.88 4.40 22.48; C156 10.08 3.16 22.22; C157 12.16 4.36 23.09; C158 12.80 3.12 23.64; C159 12.84 5.64 23.17; H160 9.50 5.64 21.41; H161 10.48 6.54 22.64; H162 10.68 2.26 22.09; H163 9.41 2.99 23.06; H164 9.46 3.28 21.33; H165 12.39 2.20 23.23; H166 12.66 3.09 24.72; H167 13.87 3.14 23.45; H168 13.87 5.61 23.50; H169 12.30 6.50 23.57; C170 12.59 3.02 20.40; O171 13.36 2.23 20.69; C172 14.25 5.17 20.76; O173 15.39 5.05 20.62; C174 12.51 7.25 20.71; O175 12.59 8.40 20.69"}, "notes_on_the_results": {"doubts": ["Its saddle wasn't followed down to the reactants and the products."]}}], "rates": {"celsius": [150, 250, 350], "gas_pressure_Pa": 10, "log10_collisions_with_a_site_per_second": [4.2, 4.1, 4.1], "the_whole_molecule": {"vibrations": "estimated", "entropy_of_adsorption_J_per_mol_K_at_250_C_and_1_bar": -201, "desorption": {"log10_prefactor_per_second_at_250_C": 18.4, "arrhenius_activation_energy_eV_at_250_C": {"r²SCAN+rVV10": 0.62, "rev-vdW-DF2": 0.57, "optB88-vdW": 0.91, "HSE06-D3(BJ)": 0.65, "ωB97M-V": 0.7}, "log10_rate_constant_per_second": {"r²SCAN+rVV10": [11.0, 12.4, "at once"], "rev-vdW-DF2": [11.7, 13.0, "at once"], "optB88-vdW": [7.6, 9.7, 11.1], "HSE06-D3(BJ)": [10.6, 12.1, "at once"], "ωB97M-V": [10.1, 11.7, 12.8], "spread": [4.1, 3.3, null]}}, "log10_share_of_sites_taken_if_it_did_not_react": {"r²SCAN+rVV10": [-6.8, -8.3, -9.3], "rev-vdW-DF2": [-7.5, -8.8, -9.7], "optB88-vdW": [-3.4, -5.6, -7.0], "HSE06-D3(BJ)": [-6.4, -8.0, -9.0], "ωB97M-V": [-5.9, -7.6, -8.7], "spread": [4.1, 3.2, 2.7]}}, "reactions": [{"equation": "O–H* + Ru(dmbd)(CO)₃ → O–Ru(CO)₃(dmbd·H)*", "note": "By r²SCAN+rVV10 at 350 °C its product mostly falls back, so its rate rests on the assumed further step, and would be higher if that is quicker.", "vibrations": "estimated", "over_its_transition_state_from_the_bound_molecule": {"log10_prefactor_per_second_at_250_C": 12.0, "log10_rate_constant_per_second": {"r²SCAN+rVV10": [-18.6, -12.7, -8.8], "rev-vdW-DF2": [-20.2, -14.0, -9.8], "optB88-vdW": [-19.3, -13.3, -9.2], "HSE06-D3(BJ)": [-21.0, -14.7, -10.4], "ωB97M-V": [-19.0, -13.1, -9.1], "spread": [2.4, 2.0, 1.6]}}, "log10_rate_per_site_per_second_if_it_were_the_only_reaction": {"r²SCAN+rVV10": [-25.3, -21.4, -20.3], "rev-vdW-DF2": [-27.6, -24.0, -22.6], "optB88-vdW": [-22.7, -19.2, -18.3], "HSE06-D3(BJ)": [-27.5, -23.2, -21.8], "ωB97M-V": [-24.9, -20.7, -18.9], "spread": [4.9, 4.8, 4.3]}}, {"equation": "Ru(dmbd)(CO)₃ → Ru(dmbd)(CO)₂* + CO", "vibrations": "estimated", "over_its_transition_state_from_the_bound_molecule": {"log10_prefactor_per_second_at_250_C": 12.2, "log10_rate_constant_per_second": {"r²SCAN+rVV10": [-13.1, -8.2, -5.0], "rev-vdW-DF2": [-15.3, -10.1, -6.5], "optB88-vdW": [-13.8, -8.8, -5.5], "HSE06-D3(BJ)": [-15.2, -10.0, -6.4], "ωB97M-V": [-9.6, -5.4, -2.6], "spread": [5.7, 4.7, 3.9]}}, "log10_rate_per_site_per_second_if_it_were_the_only_reaction": {"r²SCAN+rVV10": [-19.8, -16.5, -14.2], "rev-vdW-DF2": [-22.8, -18.9, -16.2], "optB88-vdW": [-17.2, -14.4, -12.5], "HSE06-D3(BJ)": [-21.7, -18.0, -15.4], "ωB97M-V": [-15.5, -13.0, -11.2], "spread": [7.3, 5.9, 5.0]}}, {"equation": "[C₄H₁₂NSi]* + Ru(dmbd)(CO)₃ → [C₄H₁₂NSi]Ru(dmbd)(CO)₂* + CO, where the inhibitor's group is in square brackets", "vibrations": "estimated", "over_its_transition_state_from_the_bound_molecule": {"log10_prefactor_per_second_at_250_C": 12.7, "arrhenius_activation_energy_eV_at_250_C": {"r²SCAN+rVV10": 1.76, "rev-vdW-DF2": 1.76, "optB88-vdW": 1.83, "HSE06-D3(BJ)": 1.95, "ωB97M-V": 1.83}, "log10_rate_constant_per_second": {"r²SCAN+rVV10": [-8.3, -4.3, -1.5], "rev-vdW-DF2": [-8.3, -4.3, -1.6], "optB88-vdW": [-9.1, -5.0, -2.1], "HSE06-D3(BJ)": [-10.5, -6.1, -3.1], "ωB97M-V": [-9.1, -5.0, -2.1], "spread": [2.2, 1.8, 1.6]}}, "log10_reverse_rate_constant_per_second": {"r²SCAN+rVV10": [5.7, 6.9, 7.7], "rev-vdW-DF2": [5.8, 6.9, 7.8], "optB88-vdW": [5.3, 6.5, 7.4], "HSE06-D3(BJ)": [3.9, 5.4, 6.5], "ωB97M-V": [1.9, 3.8, 5.1], "spread": [3.9, 3.1, 2.7]}, "desorption_of_its_by_product": "at once", "log10_chance_that_a_colliding_molecule_reacts_before_it_leaves": {"r²SCAN+rVV10": [-19.2, -16.7, -14.9], "rev-vdW-DF2": [-20.0, -17.3, -15.4], "optB88-vdW": [-16.8, -14.7, -13.2], "HSE06-D3(BJ)": [-21.1, -18.2, -16.2], "ωB97M-V": [-19.2, -16.7, -14.9], "spread": [4.3, 3.5, 3.0]}, "log10_rate_per_site_per_second_if_it_were_the_only_reaction": {"r²SCAN+rVV10": [-15.0, -12.5, -10.8], "rev-vdW-DF2": [-15.8, -13.1, -11.3], "optB88-vdW": [-12.6, -10.5, -9.1], "HSE06-D3(BJ)": [-16.9, -14.1, -12.1], "ωB97M-V": [-15.1, -12.6, -10.8], "spread": [4.3, 3.6, 3.0]}}]}}, "on_the_layer_with_one_molecule_missing": {"the_layer_alone": {"room_above_the_roomiest_site_Å": 5.0, "gap_eV": {"r²SCAN+rVV10": 3.87, "HSE06-D3(BJ)": 4.79}, "band_edges_from_the_vacuum_eV": {"r²SCAN+rVV10": {"highest_filled": -5.25, "lowest_empty": -1.38}, "HSE06-D3(BJ)": {"highest_filled": -5.95, "lowest_empty": -1.16}}, "dipole_e_Å": -0.1}, "binding": {"value": {"quantity": "adsorption energy of the whole precursor, which is negative where it binds", "eV": {"r²SCAN+rVV10": -0.64, "HSE06-D3(BJ)": -0.71, "optB88-vdW": -0.91, "rev-vdW-DF2": -0.55, "ωB97M-V": -0.76}, "agreement": "The slab's 5 methods with dispersion agree on the sign, and span 0.36 eV, or 56% of r²SCAN+rVV10's value."}, "held_by": "no bond or hydrogen bond, going by distances", "shortest_distances_Å": {"its H to an inhibitor's H": 2.27}, "height_of_its_Ru_above_the_undisturbed_layer's_highest_heavy_atom_Å": 0.9, "bader_charge_of_the_bound_molecule_e": 0.0, "notes_on_the_results": {"doubts": ["The search met a form of the layer that lies 0.30 eV below the one that it was given, and its energies count from that."]}}, "reactions": [{"sort": "addition of the face's O–H to its dmbd ligand and its Ru", "equation": "O–H* + Ru(dmbd)(CO)₃ → O–Ru(CO)₃(dmbd·H)*", "outcome": "DFT converged a saddle, which in the learned potential leads from the whole precursor to the products. On the way in between the inhibitors, the potential found no hump that lay above both its own top of the reaction and a level 1.1 eV under the gas.", "values": [{"quantity": "energy of the saddle, from the layer and the gas apart", "eV": {"r²SCAN+rVV10": 1.43, "HSE06-D3(BJ)": 1.44, "optB88-vdW": 1.21, "rev-vdW-DF2": 1.64, "ωB97M-V": 1.37}, "agreement": "The slab's 5 methods with dispersion agree on the sign, and span 0.43 eV, or 30% of r²SCAN+rVV10's value."}, {"quantity": "barrier, from the bound precursor to the saddle", "eV": {"r²SCAN+rVV10": 2.07, "HSE06-D3(BJ)": 2.15, "optB88-vdW": 2.12, "rev-vdW-DF2": 2.19, "ωB97M-V": 2.13}, "agreement": "The slab's 5 methods with dispersion span 0.12 eV, or 6% of r²SCAN+rVV10's value."}, {"quantity": "reaction energy with all the products on the surface, from the layer and the gas apart", "eV": {"r²SCAN+rVV10": -0.28, "HSE06-D3(BJ)": -0.2, "optB88-vdW": -0.56, "rev-vdW-DF2": -0.08, "ωB97M-V": -0.43}, "agreement": "The slab's 5 methods with dispersion agree on the sign, and span 0.48 eV, or 171% of r²SCAN+rVV10's value."}], "states": [{"state": "the reaction's top", "energy_eV": 1.43, "lengths_Å": {"H93–C137": 1.41, "Ru136–O92": 2.2, "O92–H93": 1.25, "Ru136–C137": 2.28}, "height_of_its_Ru_above_the_undisturbed_layer's_highest_heavy_atom_Å": -0.9, "bonded_neighbours_Å": {"O92": "H93 1.25, Si71 1.61, Ru136 2.20", "H93": "O92 1.25, Ru136 1.93", "Ru136": "C155 1.84, C157 1.91, C153 1.98, C142 2.14, C137 2.28, H93 1.93, O92 2.20", "C137": "H143 1.09, H144 1.11, C138 1.50, Ru136 2.28"}, "bader_charges_e": {"O92": -1.47, "H93": 0.46, "Ru136": 1.06, "C137": -0.36}, "gap_eV": {"r²SCAN+rVV10": 2.64, "HSE06-D3(BJ)": 3.76}, "dipole_e_Å": -0.12}, {"state": "the products on the surface", "energy_eV": -0.28, "lengths_Å": {"H93–C137": 1.08, "Ru136–O92": 2.11, "O92–H93": 2.37, "Ru136–C137": 3.21}, "height_of_its_Ru_above_the_undisturbed_layer's_highest_heavy_atom_Å": -1.2, "bonded_neighbours_Å": {"O92": "Si71 1.58, Ru136 2.11", "H93": "C137 1.08", "Ru136": "C155 1.85, C157 1.92, C153 1.93, C142 2.23, C140 2.29, C138 2.37, O92 2.11", "C137": "H93 1.08, H143 1.09, H144 1.10, C138 1.51"}, "bader_charges_e": {"O92": -1.49, "H93": 0.02, "Ru136": 1.06, "C137": 0.06}, "gap_eV": {"r²SCAN+rVV10": 3.04, "HSE06-D3(BJ)": 4.2}, "dipole_e_Å": 0.23}], "notes_on_the_results": {"doubts": ["The search met a form of the layer that lies 0.30 eV below the one that it was given, and its energies count from that."]}}, {"sort": "loss of its CO to the gas", "equation": "Ru(dmbd)(CO)₃ → Ru(dmbd)(CO)₂* + CO", "outcome": "Its products didn't keep their bonds as DFT relaxed them."}, {"sort": "an attack at a lone pair of the inhibitor's N", "equation": "[C₄H₁₂NSi]* + Ru(dmbd)(CO)₃ → [C₄H₁₂NSi]Ru(dmbd)(CO)₂* + CO", "outcome": "It was proposed on the full layer, and DFT began from that layer's structures less the missing molecule, since the search here had found nothing as low. DFT converged a saddle.", "doubts": ["Its way in between the inhibitors wasn't followed all the way from the gas, and may have a higher point.", "Some of these results are doubtful; see the notes after them."], "values": [{"quantity": "energy of the saddle, from the layer and the gas apart", "eV": {"r²SCAN+rVV10": 1.21, "HSE06-D3(BJ)": 1.3, "optB88-vdW": 1.0, "rev-vdW-DF2": 1.29, "ωB97M-V": 1.19}, "agreement": "The slab's 5 methods with dispersion agree on the sign, and span 0.30 eV, or 25% of r²SCAN+rVV10's value."}, {"quantity": "barrier, from the bound precursor to the saddle", "eV": {"r²SCAN+rVV10": 1.85, "HSE06-D3(BJ)": 2.01, "optB88-vdW": 1.91, "rev-vdW-DF2": 1.83, "ωB97M-V": 1.95}, "agreement": "The slab's 5 methods with dispersion span 0.18 eV, or 10% of r²SCAN+rVV10's value."}, {"quantity": "reaction energy with all the products on the surface, from the layer and the gas apart", "eV": {"r²SCAN+rVV10": 0.77, "HSE06-D3(BJ)": 0.75, "optB88-vdW": 0.57, "rev-vdW-DF2": 0.84, "ωB97M-V": 0.51}, "agreement": "The slab's 5 methods with dispersion agree on the sign, and span 0.33 eV, or 43% of r²SCAN+rVV10's value."}, {"quantity": "reaction energy with its last product in the gas, from the layer and the gas apart", "eV": {"r²SCAN+rVV10": 0.97, "HSE06-D3(BJ)": 0.95, "optB88-vdW": 0.81, "rev-vdW-DF2": 1.01, "ωB97M-V": 0.71}, "agreement": "The slab's 5 methods with dispersion agree on the sign, and span 0.30 eV, or 31% of r²SCAN+rVV10's value."}], "states": [{"state": "the reaction's top", "energy_eV": 1.21, "lengths_Å": {"Ru136–N128": 2.79, "Ru136–C153": 2.56}, "height_of_its_Ru_above_the_undisturbed_layer's_highest_heavy_atom_Å": 1.6, "bonded_neighbours_Å": {"N128": "C129 1.47, C127 1.47, Si118 1.76", "Ru136": "C157 1.86, C155 1.87, C142 2.10, C137 2.22, C140 2.27, C138 2.32", "C153": "O154 1.14"}, "bader_charges_e": {"N128": -1.46, "Ru136": 0.86, "C153": 1.08}, "gap_eV": {"r²SCAN+rVV10": 2.54, "HSE06-D3(BJ)": 3.36}, "dipole_e_Å": -0.1}, {"state": "the products on the surface", "energy_eV": 0.77, "lengths_Å": {"Ru136–N128": 2.32, "Ru136–C153": 6.11}, "height_of_its_Ru_above_the_undisturbed_layer's_highest_heavy_atom_Å": 1.6, "bonded_neighbours_Å": {"N128": "C129 1.48, C127 1.48, Si118 1.79, Ru136 2.32", "Ru136": "C155 1.87, C157 1.88, C142 2.14, C137 2.21, C140 2.22, C138 2.26, N128 2.32", "C153": "O154 1.13"}, "bader_charges_e": {"N128": -1.42, "Ru136": 0.86, "C153": 1.22}, "gap_eV": {"r²SCAN+rVV10": 3.08, "HSE06-D3(BJ)": 4.08}, "dipole_e_Å": -0.27}, {"state": "the surface without what leaves", "energy_eV": 0.97, "lengths_Å": {"Ru136–N128": 2.32}, "height_of_its_Ru_above_the_undisturbed_layer's_highest_heavy_atom_Å": 1.6, "bonded_neighbours_Å": {"N128": "C129 1.48, C127 1.48, Si118 1.79, Ru136 2.32", "Ru136": "C155 1.87, C157 1.88, C142 2.13, C137 2.21, C140 2.22, C138 2.26, N128 2.32"}, "bader_charges_e": {"N128": -1.42, "Ru136": 0.86}, "gap_eV": {"r²SCAN+rVV10": 3.32, "HSE06-D3(BJ)": 4.01}, "dipole_e_Å": -0.35}], "positions_Å": {"the reaction's top": "Si118 12.45 4.75 17.24; C127 10.71 5.68 19.07; N128 11.22 4.44 18.46; C129 10.07 3.69 17.94; Ru136 12.27 3.06 20.63; C137 10.28 3.12 21.60; C138 10.53 1.73 21.37; C139 9.54 0.93 20.58; C140 11.75 1.19 21.82; C141 12.18 -0.23 21.64; C142 12.62 2.14 22.49; H143 9.41 3.54 21.11; H144 10.45 3.54 22.59; H145 9.96 0.05 20.09; H146 8.75 0.58 21.26; H147 9.05 1.54 19.82; H148 11.68 -0.74 20.82; H149 11.96 -0.79 22.56; H150 13.26 -0.29 21.48; H151 13.62 1.79 22.72; H152 12.21 2.75 23.29; C153 11.95 1.34 18.76; O154 12.51 0.37 18.53; C155 14.03 2.67 20.12; O156 15.14 2.41 19.93; C157 12.71 4.78 21.20; O158 13.02 5.75 21.75"}, "notes_on_the_results": {"doubts": ["Its saddle wasn't followed down to the reactants and the products.", "The search met a form of the layer that lies 0.30 eV below the one that it was given, and its energies count from that."]}}], "rates": {"celsius": [150, 250, 350], "gas_pressure_Pa": 10, "log10_collisions_with_a_site_per_second": [4.2, 4.1, 4.1], "the_whole_molecule": {"vibrations": "estimated", "entropy_of_adsorption_J_per_mol_K_at_250_C_and_1_bar": -201, "desorption": {"log10_rate_constant_per_second": {"r²SCAN+rVV10": [12.1, "at once", "at once"], "rev-vdW-DF2": ["at once", "at once", "at once"], "optB88-vdW": [9.0, 10.8, 12.0], "HSE06-D3(BJ)": [11.3, 12.7, "at once"], "ωB97M-V": [10.7, 12.2, "at once"]}}, "log10_share_of_sites_taken_if_it_did_not_react": {"r²SCAN+rVV10": [-7.9, -9.2, -10.1], "rev-vdW-DF2": [-9.0, -10.1, -10.8], "optB88-vdW": [-4.8, -6.7, -7.9], "HSE06-D3(BJ)": [-7.1, -8.5, -9.5], "ωB97M-V": [-6.5, -8.0, -9.1], "spread": [4.2, 3.4, 2.9]}}, "reactions": [{"equation": "O–H* + Ru(dmbd)(CO)₃ → O–Ru(CO)₃(dmbd·H)*", "vibrations": "estimated", "over_its_transition_state_from_the_bound_molecule": {"log10_prefactor_per_second_at_250_C": 12.3, "log10_rate_constant_per_second": {"r²SCAN+rVV10": [-10.9, -6.5, -3.5], "rev-vdW-DF2": [-12.3, -7.6, -4.4], "optB88-vdW": [-11.4, -6.9, -3.8], "HSE06-D3(BJ)": [-11.9, -7.3, -4.1], "ωB97M-V": [-11.6, -7.1, -3.9], "spread": [1.4, 1.1, 0.9]}}, "log10_rate_per_site_per_second_if_it_were_the_only_reaction": {"r²SCAN+rVV10": [-18.9, -15.7, -13.8], "rev-vdW-DF2": [-21.4, -17.7, -15.5], "optB88-vdW": [-16.2, -13.6, -11.9], "HSE06-D3(BJ)": [-18.9, -15.8, -14.3], "ωB97M-V": [-18.1, -15.1, -13.1], "spread": [5.2, 4.1, 3.6]}}, {"equation": "[C₄H₁₂NSi]* + Ru(dmbd)(CO)₃ → [C₄H₁₂NSi]Ru(dmbd)(CO)₂* + CO, where the inhibitor's group is in square brackets", "vibrations": "estimated", "over_its_transition_state_from_the_bound_molecule": {"log10_prefactor_per_second_at_250_C": 12.8, "arrhenius_activation_energy_eV_at_250_C": {"r²SCAN+rVV10": 1.83, "rev-vdW-DF2": 1.8, "optB88-vdW": 1.88, "HSE06-D3(BJ)": 1.98, "ωB97M-V": 1.93}, "log10_rate_constant_per_second": {"r²SCAN+rVV10": [-9.0, -4.8, -2.0], "rev-vdW-DF2": [-8.7, -4.6, -1.8], "optB88-vdW": [-9.6, -5.4, -2.4], "HSE06-D3(BJ)": [-10.9, -6.4, -3.3], "ωB97M-V": [-10.2, -5.8, -2.8], "spread": [2.2, 1.8, 1.5]}}, "log10_reverse_rate_constant_per_second": {"r²SCAN+rVV10": [6.7, 7.7, 8.5], "rev-vdW-DF2": [6.6, 7.7, 8.4], "optB88-vdW": [6.7, 7.8, 8.5], "HSE06-D3(BJ)": [5.4, 6.7, 7.6], "ωB97M-V": [3.9, 5.4, 6.5], "spread": [2.8, 2.4, 2.0]}, "desorption_of_its_by_product": "at once", "log10_chance_that_a_colliding_molecule_reacts_before_it_leaves": {"r²SCAN+rVV10": [-21.1, -18.2, -16.2], "rev-vdW-DF2": [-22.0, -18.9, -16.7], "optB88-vdW": [-18.6, -16.2, -14.5], "HSE06-D3(BJ)": [-22.1, -19.0, -16.9], "ωB97M-V": [-20.8, -18.0, -16.0], "spread": [3.5, 2.8, 2.4]}, "log10_rate_per_site_per_second_if_it_were_the_only_reaction": {"r²SCAN+rVV10": [-16.9, -14.0, -12.1], "rev-vdW-DF2": [-17.8, -14.7, -12.6], "optB88-vdW": [-14.4, -12.0, -10.4], "HSE06-D3(BJ)": [-17.9, -14.9, -12.7], "ωB97M-V": [-16.6, -13.8, -11.9], "spread": [3.5, 2.9, 2.3]}}]}}, "run_times": ["annealing of the layer with the learned potential PET-MAD and D3(BJ), 2 runs (135 to 152 atoms): 984 to 1,276 s each on 16 vCPUs (AMD EPYC).", "search for the precursor's poses on the layer with the learned potential PET-MAD and D3(BJ), 2 runs (158 to 175 atoms): 919 to 1,145 s each on 16 vCPUs (AMD EPYC).", "search for the precursor's reaction in the layer with the learned potential PET-MAD and D3(BJ), 6 runs (158 to 175 atoms): 2,520 to 4,207 s each on 16 vCPUs (AMD EPYC).", "r²SCAN+rVV10 relaxation of a molecule in the DFT code, with the learned potential PET-MAD choosing the steps (23 atoms): 43 s on 16 vCPUs (AMD EPYC).", "r²SCAN+rVV10 single point of a molecule in the DFT code, with a search for lower electronic states (23 atoms): 45 s on 16 vCPUs (AMD EPYC).", "r²SCAN+rVV10 relaxation, with the learned potential PET-MAD choosing the steps, 29 runs (135 to 175 atoms): 20 to 560 s each on 16 vCPUs (AMD EPYC, Intel Xeon).", "anneals by molecular dynamics, and relaxations with a learned potential, and not DFT, 11 runs (158 to 175 atoms): 42 to 160 s each on one shared H100.", "r²SCAN+rVV10 single point, with a search for lower electronic states, 23 runs (135 to 175 atoms): 91 to 426 s each on 16 vCPUs (AMD EPYC, Intel Xeon).", "r²SCAN+rVV10 search for a saddle in the DFT code, with the learned potential PET-MAD choosing the steps, 9 runs (158 to 175 atoms): 132 to 660 s each on 16 vCPUs (AMD EPYC, Intel Xeon).", "r²SCAN+rVV10 relaxation of a molecule in the DFT code, with the learned potential PET-MAD choosing the steps (2 atoms): 14 s on 8 vCPUs (AMD EPYC).", "r²SCAN+rVV10 single point of a molecule in the DFT code, with a search for lower electronic states (2 atoms): 18 s on 8 vCPUs (AMD EPYC).", "rev-vdW-DF2 single point, with a search for lower electronic states, 5 runs (135 to 158 atoms): 54 to 67 s each on 16 vCPUs (AMD EPYC, Intel Xeon).", "optB88-vdW single point, with a search for lower electronic states, 5 runs (135 to 158 atoms): 48 to 137 s each on 16 vCPUs (AMD EPYC, Intel Xeon).", "HSE06-D3(BJ) single point, with a search for lower electronic states (152 atoms): 14 s on one H200.", "ωB97M-V single point, with a search for lower electronic states, 2 runs (135 to 152 atoms): 31 to 32 s each on one H100.", "rev-vdW-DF2 single point of a molecule in the DFT code, with a search for lower electronic states (23 atoms): 19 s on 16 vCPUs (AMD EPYC).", "optB88-vdW single point of a molecule in the DFT code, with a search for lower electronic states (23 atoms): 19 s on 16 vCPUs (AMD EPYC).", "HSE06-D3(BJ) single point of a molecule in the DFT code, with a search for lower electronic states (23 atoms): 10 s on one H200.", "ωB97M-V single point of a molecule in the DFT code, with a search for lower electronic states (23 atoms): 23 s on one H200.", "rev-vdW-DF2 single point of a molecule in the DFT code, with a search for lower electronic states (2 atoms): 12 s on 8 vCPUs (AMD EPYC).", "optB88-vdW single point of a molecule in the DFT code, with a search for lower electronic states (2 atoms): 10 s on 8 vCPUs (AMD EPYC).", "HSE06-D3(BJ) single point of a molecule in the DFT code, with a search for lower electronic states (2 atoms): 11 s on 8 vCPUs (AMD EPYC).", "ωB97M-V single point of a molecule in the DFT code, with a search for lower electronic states (2 atoms): 28 s on 8 vCPUs (AMD EPYC).", "rev-vdW-DF2 single points on 9 structures in the DFT code, with a search for lower electronic states, 2 runs (158 to 175 atoms): 585 to 598 s each on 16 vCPUs (AMD EPYC).", "optB88-vdW single points on 9 structures in the DFT code, with a search for lower electronic states, 2 runs (158 to 175 atoms): 536 to 927 s each on 16 vCPUs (AMD EPYC).", "HSE06-D3(BJ) single points on 9 structures in the DFT code, with a search for lower electronic states (175 atoms): 115 s on one H200.", "ωB97M-V single points on 9 structures in the DFT code, with a search for lower electronic states (175 atoms): 360 s on one H200.", "HSE06-D3(BJ) single point, with a search for lower electronic states (135 atoms): 24 s on one H100.", "HSE06-D3(BJ) single points on 9 structures in the DFT code, with a search for lower electronic states (158 atoms): 2,224 s on 16 vCPUs (AMD EPYC).", "a run of the DFT code that needed more memory (156 atoms): 6,905 s on 16 vCPUs (AMD EPYC).", "ωB97M-V single points on 9 structures in the DFT code, with a search for lower electronic states (158 atoms): 387 s on one H100.", "HSE06-D3(BJ) single point, with a search for lower electronic states, 3 runs (156 to 158 atoms): 231 to 323 s each on 16 vCPUs (AMD EPYC, Intel Xeon).", "ωB97M-V single point, with a search for lower electronic states, 3 runs (156 to 158 atoms): 768 to 1,826 s each on 16 vCPUs (AMD EPYC, Intel Xeon)."]}